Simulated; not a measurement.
{"formula": "BaSr5Au4", "space_group": "C2/m", "property": "Bader charges", "method": {"name": "r²SCAN, with Bader's analysis of the density", "program": "our DFT code", "known_error": "In our tests on over 100 crystals, our DFT code's and VASP's mean charges of an element differed by 0.01 e in the median, and by about 0.3 e at most, in perchlorates, where our DFT code's match a calculation with all the electrons."}, "notes": ["Sites are numbered by element in the order of the structure's list, and are given only where an element's atoms differ by 0.05 e or more.", "A Bader charge is not an oxidation state: in a salt it's usually smaller, and in an alloy it also counts how the atoms share the space.", "Our own script averages the atoms' charges, and gives any maximum of the density on a bond between two like atoms of a non-metal or metalloid to those atoms.", "Electrons between the atoms, as in an electride, count as an atom's unless the density has a maximum there.", "The values leave out spin–orbit coupling."], "values": {"mean_charges_e": {"Ba": 1.1, "Sr": 1.17, "Au": -1.74}, "charges_of_unlike_sites_e": {"Sr1": 1.28, "Sr2": 1.13, "Sr3": 1.17, "Au1": -1.83, "Au2": -1.66}, "mean_basin_volumes_Å3": {"Ba": 30.5, "Sr": 26.8, "Au": 44.6}}, "structure": {"cell": {"a": 17.918, "b": 5.474, "c": 7.709, "beta": 114.92}, "sites": [["Ba", "2a", 0, 0, 0], ["Sr", "2c", 0, 0, 0.5], ["Sr", "4i", 0.3355, 0, 0.8217], ["Sr", "4i", 0.3345, 0, 0.3436], ["Au", "4i", 0.1691, 0, 0.4237], ["Au", "4i", 0.4935, 0, 0.2526]], "relaxed_in": "r²SCAN", "starting_structure": "a calculated one from the Alexandria database"}, "ground_state": {"method": "r²SCAN", "program": "our DFT code", "energy_above_hull_meV_per_atom": 81, "magnetic_order": "none"}, "run_times": {"this_property": ["Our DFT code, r²SCAN single point with Bader charges (10 atoms, 243 k-points): 10 s on 16 vCPUs (AMD EPYC)."]}}